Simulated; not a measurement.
{"formula": "Ba2TmNbO6", "space_group": "Fm-3m", "property": "elastic stiffness", "method": {"name": "r²SCAN, from the stresses under strains of about 1% with the atoms relaxed, at 0 K", "program": "our DFT code", "known_error": "In our tests of r²SCAN on semiconductors and insulators without moments, the bulk modulus was typically 6% from the measured one (167 crystals), and the shear modulus 4%, mostly too high (57)."}, "notes": ["The constants are the independent ones, in Voigt's notation.", "The first three moduli are a polycrystal's, as Hill's means of Reuss's and Voigt's bounds, and they give the sound speeds and the Debye temperature. The hydrostatic bulk modulus is a single crystal's, in the limit of zero pressure. The minimum conductivity is Cahill's estimate of what vibrations alone would carry in the same solid fully disordered, at high temperature, and isn't the crystal's.", "An elastically stable crystal can still have unstable vibrations.", "With 4f held in the core, any softening from those electrons' order or their response to a strain is left out. In our tests on 19 such crystals of trivalent lanthanides, eight of them elements, the bulk modulus was typically 4% from the measured one.", "The remaining notes are on the crystal's structure and ground state.", "Tm is calculated as trivalent, with its 4f electrons held in the core, so their moment and levels are left out. Its PAW file is pslibrary's, regenerated with an added f projector that was set by agreement with VASP.", "Tm's empty 4f level may really lie below the conduction band, and narrow the gap.", "The gap in r²SCAN is usually too narrow, unless a real 4f level lies inside it."], "values": {"bulk_modulus_GPa": 155, "shear_modulus_GPa": 93.3, "young_modulus_GPa": 233, "poisson_ratio": 0.25, "elastically_stable": true, "elastic_constants_GPa": {"C11": 309, "C12": 78.6, "C44": 81.1}, "density_g_per_cm3": 7.1, "hydrostatic_bulk_modulus_GPa": 155, "bulk_modulus_bounds_GPa": [155, 155], "shear_modulus_bounds_GPa": [91.9, 94.7], "universal_anisotropy_index": 0.15, "bulk_over_shear_modulus": 1.66, "young_moduli_along_x_y_z_GPa": [277, 277, 277], "linear_compressibilities_along_x_y_z_per_TPa": [2.15, 2.15, 2.15], "longitudinal_sound_speed_km_per_s": 6.28, "transverse_sound_speed_km_per_s": 3.63, "mean_sound_speed_km_per_s": 4.03, "debye_temperature_K": 488, "minimum_lattice_thermal_conductivity_W_per_m_K": 1.2}, "structure": {"cell": {"a": 8.396}, "sites": [["Ba", "8c", 0.25, 0.25, 0.25], ["Tm", "4a", 0, 0, 0], ["Nb", "4b", 0.5, 0.5, 0.5], ["O", "24e", 0.2622, 0, 0]], "relaxed_in": "r²SCAN", "starting_structure": "a calculated one from the Materials Project"}, "ground_state": {"method": "r²SCAN", "program": "our DFT code", "energy_above_hull_meV_per_atom": 0, "magnetic_order_without_4f_moments": "none"}, "run_times": {"this_property": ["Our DFT code, r²SCAN relaxation in a fixed cell for the elastic constants, 2 runs (10 atoms, 5×5×5 k-mesh, 3 steps): 17 to 18 s each on 4 vCPUs (AMD EPYC)."]}}